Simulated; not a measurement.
{"formula": "Sr2CaBiO6", "space_group": "C2/m", "property": "magnetic ground state among collinear orders", "method": {"name": "r²SCAN", "program": "dft", "known_error": "On oxides and halides that come out as metals without a U in our tests, it told rightly whether a magnet has a net moment or is an antiferromagnet in 25 of 44, and gave moments to 32 of 38 that have no magnetic order. Its competing phases and elements may have used any of our builds. Put on one zero, their energies agreed within 0.13 meV per atom in nine of ten, but about one magnetic run in fifty ended in another state."}, "notes": ["The moments are spins alone, and a site's is that within a sphere whose radius is about 0.4 of its atom's shortest bond.", "A label such as O1 counts that element's sites, in the structure's order.", "The values with spin–orbit coupling rest on a further run, with no atom moved and the spins started along c. All the others leave it out.", "r²SCAN can give a metal moments that are too large, or that the real one lacks, and can choose the wrong order."], "caution": "Some of these results are doubtful; see the notes after them.", "values": {"magnetic_order": "ferromagnetic", "kind_of_order_is_decided_in_this_method": true, "net_moment_μB_per_formula_unit": 1.0, "magnetisation_T": 0.076, "site_moments_μB": {"O1": 0.24, "O2": 0.12}, "spin_polarisation_at_fermi_level_percent": -99, "whole_band_gap_of_the_insulating_spin_eV": 3.09, "with_spin_orbit": {"sizes_of_spin_moments_μB": {"O": {"from": 0.12, "to": 0.24}}, "net_spin_moment_μB_per_formula_unit": 1.0}, "without_it_on_the_same_k_points": {"sizes_of_spin_moments_μB": {"O": {"from": 0.12, "to": 0.24}}, "net_spin_moment_μB_per_formula_unit": 1.0}, "list_of_orders": [{"order": "parallel spins", "energy_meV_per_magnetic_atom": 0}, {"order": "spins opposed in none of the O1–O1 pairs at 3.46 Å, all at 4.68 Å and all at 5.98 Å", "energy_meV_per_magnetic_atom": 9.4}, {"order": "spins opposed in half of the O1–O1 pairs at 3.46 Å, all at 4.68 Å and 1/3 at 5.98 Å", "energy_meV_per_magnetic_atom": 14.4}, {"order": "spins opposed in half of the O1–O1 pairs at 3.46 Å, none at 4.68 Å and 2/3 at 5.98 Å", "energy_meV_per_magnetic_atom": 14.4}, {"order": "spins opposed in all of the O1–O1 pairs at 3.46 Å, none at 4.68 Å and 2/3 at 5.98 Å", "energy_meV_per_magnetic_atom": 18.3}]}, "structure": {"cell": {"a": 10.346, "b": 6.003, "c": 5.975, "beta": 124.58}, "sites": [["Sr", "4i", 0.2474, 0, 0.7234], ["Ca", "2a", 0, 0, 0], ["Bi", "2d", 0, 0.5, 0.5], ["O", "4i", 0.265, 0, 0.1573], ["O", "8j", 0.0616, 0.2585, 0.3261]], "relaxed_in": "r²SCAN", "starting_structure": "a calculated one from the Alexandria database"}, "ground_state": {"method": "r²SCAN", "program": "dft", "energy_above_hull_meV_per_atom": 93}, "notes_on_the_results": {"notes": ["By their coarse meshes of k-points, the list's energies can be several meV off.", "The polarisation is averaged over about 0.1 eV, and is negative since it favours the minority spin.", "This is the lowest state found from 14 collinear starts. The list's distances and energies, per magnetic atom, are from rougher runs with fewer k-points, on the structure relaxed from parallel spins. With the two compared states relaxed and with the full k-points, the best other state lies 8.7 meV per magnetic atom higher. The list leaves out further states, from +14.5 up. The atoms that count as magnetic here are 1/3 of the O.", "It is a half-metal, with its gap in the majority spin. The crystal's carriers and moments are those of holes in its anions' p bands. A functional without exact exchange spreads such holes too far, and so can a hybrid on the same symmetric structure. A real crystal would probably trap them, on single anions or in bonds between two, and not be a magnetic metal."]}}